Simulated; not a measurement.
{"formula": "MnCoAlSi", "space_group": "Pmmm", "property": "Bader charges", "method": {"name": "r²SCAN, with Bader's analysis of the density", "program": "our DFT code", "known_error": "In our tests on over 100 crystals, our DFT code's and VASP's mean charges of an element differed by 0.01 e in the median, and by about 0.3 e at most, in perchlorates, where our DFT code's match a calculation with all the electrons."}, "notes": ["A Bader charge is not an oxidation state: in a salt it's usually smaller, and in an alloy it also counts how the atoms share the space.", "Our own script averages the atoms' charges, and gives any maximum of the density on a bond between two like atoms of a non-metal or metalloid to those atoms.", "Electrons between the atoms, as in an electride, count as an atom's unless the density has a maximum there.", "The remaining notes are on the crystal's structure and ground state.", "r²SCAN puts the magnetic metals Cr, Fe and Co too low in energy beside many of their compounds, so one that has been made can seem unstable, most of all where that element is among its competing phases.", "r²SCAN can give a metal moments that are too large, or that the real one lacks, and can choose the wrong order."], "values": {"mean_charges_e": {"Mn": -0.81, "Co": -1.2, "Al": 2.12, "Si": -0.11}, "mean_basin_volumes_Å3": {"Mn": 13.5, "Co": 14.1, "Al": 4.5, "Si": 12.3}}, "structure": {"cell": {"a": 2.781, "b": 3.967, "c": 4.026}, "sites": [["Mn", "1a", 0, 0, 0], ["Co", "1g", 0, 0.5, 0.5], ["Al", "1d", 0.5, 0, 0.5], ["Si", "1f", 0.5, 0.5, 0]], "relaxed_in": "r²SCAN", "starting_structure": "a calculated one from the Alexandria database"}, "ground_state": {"method": "r²SCAN", "program": "our DFT code", "energy_above_hull_meV_per_atom": 105, "magnetic_order": "ferrimagnetic"}, "run_times": {"this_property": ["Our DFT code, r²SCAN single point with Bader charges (4 atoms, 4,608 k-points, spin-polarised): 27 s on 16 vCPUs (AMD EPYC)."]}}